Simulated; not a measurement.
{"formula": "Ca5Pd2Au", "space_group": "I4/mcm", "property": "surface energy and work function", "of": {"face": "(1 0 1)", "terminations": ["Ca, with Ca at 0.20 Å and Pd at 0.85 Å beneath it as cut", "Ca, with Pd at 0.65 Å beneath it as cut"]}, "method": {"name": "r²SCAN on a slab", "program": "dft", "known_error": "In our r²SCAN tests, work functions were 0.2 eV too low on average and up to 0.7 (37 faces of 16 crystals), and five elements' mean surface energies within 21% of measurement; compounds' are untested."}, "notes": ["The surface stress is rough: in our test on one face of a metal, it went from 0.8 to 1.9 N/m with the mesh and the thickness.", "The cut breaks 12.7 Ca–Ca (3.50 to 3.70 Å), 9.5 Ca–Pd (3.03 to 3.07 Å), 8.0 Ca–Au (3.26 to 3.62 Å) and 1.6 Pd–Pd (2.73 Å) bonds per nm², for the two new faces together.", "The slab's two sides differ, so its energy and stress are their means, and any pair of numbers is in the order of the terminations.", "The slab is bare and stoichiometric. A learned potential (PET-OMat) chose its cut and starting positions, from which r²SCAN relaxed it, with its middle held. A reconstruction may have been missed, and no other thickness was tried.", "The values leave out spin–orbit coupling."], "caution": "Some of these results are doubtful; see the notes after them.", "values": {"mean_surface_energy_J_per_m2": 0.7, "work_function_eV": [2.66, 2.76], "mean_tensile_surface_stress_averaged_over_directions_N_per_m": 0.8, "outer_atoms_move_out_from_slab_middle_A": [{"Ca": 0.0}, {"Ca": -0.17}]}, "structure": {"cell": {"a": 7.674, "c": 14.467}, "sites": [["Ca", "4c", 0, 0, 0], ["Ca", "16l", 0.1705, 0.6705, 0.1404], ["Pd", "8h", 0.3742, 0.8742, 0], ["Au", "4a", 0, 0, 0.25]], "relaxed_in": "r²SCAN", "starting_structure": "a calculated one from the Alexandria database", "slab": {"atoms": 32, "thickness_A": 13.6, "surface_cell": {"a": 7.67, "b": 9.04, "gamma": 115.1}}}, "ground_state": {"method": "r²SCAN", "program": "dft", "energy_above_hull_meV_per_atom": 0, "magnetic_order": "none"}, "notes_on_the_results": {"notes": ["Relaxing moves Ca atoms by up to 2.4 Å, so the values are of a face that has rearranged, and may no longer end as it was cut.", "Another cut of this face gives 0.7 J/m²."]}, "run_times": {"this_property": ["The learned potential PET-OMat, first guess at the structure, which DFT may not use (16 atoms): 7 s on 4 vCPUs (AMD EPYC).", "The learned potential PET-OMat, screening and relaxations of candidate slabs, 3 runs (at most 112 atoms): from 58 s (1 face) to 4.4 min (13 faces) on 16 vCPUs, summing to 6.6 min.", "r²SCAN relaxation in a fixed cell, 7 runs (cell with vacuum): from 21 s (32 atoms, 25 k-points, 5 steps) to 3.1 min (64 atoms, 12 k-points, 10 steps) on 16 vCPUs, summing to 9.4 min.", "r²SCAN single point, 12 runs: from 32 s (32 atoms, 64 k-points, cell with vacuum) to 2.2 min (32 atoms, 48 k-points, cell with vacuum) on 16 vCPUs, summing to 15 min.", "Together these used 8.2 vCPU-hours.", "These runs were for 7 cuts of its faces together."]}}